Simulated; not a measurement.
{"material": "amorphous Si₂Sm₂O₇ on GaN", "family": "amorphous insulators on GaN and silicon carbide", "design": {"channel": "GaN", "host": "Si", "guest": "Sm", "share": 0.5, "nitrogen": 0}, "what": "one periodic stack of amorphous Si₂Sm₂O₇ and GaN(0001), with two interfaces", "formula": "Ga120Sm20H18N120O79Si20", "method": "Quenched from the melt with the learned potential PET-MAD, and partly relaxed in r²SCAN (our DFT code) with the channel's inner planes held. The barriers use this stack's line-up, HSE06 edges for the channel, and dielectric-dependent PBE0 edges for the vibrating glass. The channel is two mirrored halves, whose backs are capped with hydrogen and face each other across a gap.", "check_against_measurements": {"summary": "Barriers for holes were compared with 18 photoemission values from three groups, mostly of simple oxides on GaN. A change of insulator within one group's values was 0.63 eV off, against 1.03 eV for predicting no change, but among the metal oxides alone it was hardly better than predicting no change. Barriers for electrons failed the same check (1.6 eV off, no better than no change), and oxynitrides, the interface's own dipole and the other properties are unchecked.", "properties": {"barrier for holes": {"bar": "missed, with an error in a change of 0.63 eV, where 0.5 was allowed and predicting no change gives 1.03", "least_change_taken_as_resolved": "0.65 eV"}}, "failed": {"barrier for electrons": "an error in a change of 1.63 eV, against a bar of 0.50 and 1.60 for predicting no change"}}, "known_limit": "Against 12 measured cases on GaN and SiC, ten of this method's conduction edges were within about 0.8 eV, as often high as low. MgO's was about 3 eV too low, and that of an oxide of Al and Ti 1.5 eV too high. So a change in the barrier for electrons between insulators was no better than predicting none. Where our DFT code holds a lanthanide's 4f shell in the core, it uses pslibrary's PAW files with an added f projector. That projector was set by agreement with VASP, so a repeat in VASP isn't wholly independent.", "caveats": ["The learned potential treated Sm as Y. DFT has Sm with its 4f shell in the core, so the edges leave out any 4f levels.", "By our own rule, a cell is partly crystallised if its cations' strongest Bragg peak is over half a perfect crystal's. Glassy ones have 0.15 to 0.4 of it, and some lie between.", "The hybrid's gaps of these glasses can miss those of real films by about 2 eV either way. Silica's is 9.9 eV against a measured 8.9 (Afanas'ev and Stesmans, 2000), and MgO's barriers on GaN are 2.3 eV for holes and 0.1 for electrons, against a measured 1.2 and 2.8 (Supardan and colleagues, 2019)."], "against_photoemission": "This very pair wasn't compared. In the check's SiO₂ on GaN, the barrier for holes is within 0.1 eV of the median of 2 series of measurements (whose values span 1.2 eV). This design may miss by another amount.", "quench_ps": 13.8, "partly_crystallised": false, "strongest_bragg_peak_of_the_cations": 0.212, "barriers_ev": {"electrons": 2.287, "holes": 1.58}, "r2scan_gap_at_one_k_point_ev": 2.363, "largest_force_left_ev_angstrom": 0.079, "structure_from_learned_potential": {"lattice_angstrom": [[9.567, 5.524, 0.0], [-9.567, 5.524, 0.0], [0.0, 0.0, 46.625]], "sites_fractional": [["Ga", 0.0095, 0.5007, 0.601], ["Ga", 0.1608, 0.8394, 0.6054], ["Ga", 0.9997, 0.9958, 0.5966], ["Ga", 0.1651, 0.334, 0.6013], ["Ga", 0.3297, 0.6667, 0.6025], ["Ga", 0.3373, 0.167, 0.5998], ["Ga", 0.4974, 0.4959, 0.5993], ["Ga", 0.6651, 0.8262, 0.6013], ["Ga", 0.5011, 0.0052, 0.6044], ["Ga", 0.6699, 0.333, 0.6009], ["Ga", 0.8303, 0.661, 0.6008], ["Ga", 0.8357, 0.1681, 0.6044], ["N", 0.1682, 0.6764, 0.5889], ["N", 0.3308, 0.9963, 0.5888], ["N", 0.1669, 0.1656, 0.5888], ["N", 0.3321, 0.5012, 0.5875], ["N", 0.5, 0.8358, 0.5905], ["N", 0.503, 0.3326, 0.5863], ["N", 0.6655, 0.663, 0.5861], ["N", 0.8322, 0.9973, 0.5893], ["N", 0.6679, 0.1641, 0.5882], ["N", 0.8388, 0.4981, 0.5884], ["N", 0.9951, 0.8285, 0.5871], ["N", 0.0004, 0.3305, 0.5869], ["Ga", 0.1669, 0.6687, 0.5468], ["Ga", 0.333, 0.9982, 0.5467], ["Ga", 0.1677, 0.168, 0.5456], ["Ga", 0.3332, 0.5007, 0.5459], ["Ga", 0.4995, 0.8341, 0.5471], ["Ga", 0.5012, 0.3337, 0.5452], ["Ga", 0.6668, 0.6663, 0.5453], ["Ga", 0.8319, 0.0003, 0.5462], ["Ga", 0.6667, 0.1658, 0.5466], ["Ga", 0.8341, 0.4992, 0.5462], ["Ga", 0.9999, 0.8314, 0.5453], ["Ga", 0.9995, 0.3326, 0.5459], ["N", 0.0, 0.5, 0.5323], ["N", 0.1667, 0.8333, 0.5323], ["N", 0.0, 0.0, 0.5323], ["N", 0.1667, 0.3333, 0.5323], ["N", 0.3333, 0.6667, 0.5323], ["N", 0.3333, 0.1667, 0.5323], ["N", 0.5, 0.5, 0.5323], ["N", 0.6667, 0.8333, 0.5323], ["N", 0.5, 0.0, 0.5323], ["N", 0.6667, 0.3333, 0.5323], ["N", 0.8333, 0.6667, 0.5323], ["N", 0.8333, 0.1667, 0.5323], ["Ga", 0.0, 0.5, 0.4904], ["Ga", 0.1667, 0.8333, 0.4904], ["Ga", 0.0, 0.0, 0.4904], ["Ga", 0.1667, 0.3333, 0.4904], ["Ga", 0.3333, 0.6667, 0.4904], ["Ga", 0.3333, 0.1667, 0.4904], ["Ga", 0.5, 0.5, 0.4904], ["Ga", 0.6667, 0.8333, 0.4904], ["Ga", 0.5, 0.0, 0.4904], ["Ga", 0.6667, 0.3333, 0.4904], ["Ga", 0.8333, 0.6667, 0.4904], ["Ga", 0.8333, 0.1667, 0.4904], ["N", 0.1667, 0.6667, 0.4766], ["N", 0.3333, 1.0, 0.4766], ["N", 0.1667, 0.1667, 0.4766], ["N", 0.3333, 0.5, 0.4766], ["N", 0.5, 0.8333, 0.4766], ["N", 0.5, 0.3333, 0.4766], ["N", 0.6667, 0.6667, 0.4766], ["N", 0.8333, 1.0, 0.4766], ["N", 0.6667, 0.1667, 0.4766], ["N", 0.8333, 0.5, 0.4766], ["N", 0.0, 0.8333, 0.4766], ["N", 1.0, 0.3333, 0.4766], ["Ga", 0.1667, 0.6667, 0.4347], ["Ga", 0.3333, 1.0, 0.4347], ["Ga", 0.1667, 0.1667, 0.4347], ["Ga", 0.3333, 0.5, 0.4347], ["Ga", 0.5, 0.8333, 0.4347], ["Ga", 0.5, 0.3333, 0.4347], ["Ga", 0.6667, 0.6667, 0.4347], ["Ga", 0.8333, 1.0, 0.4347], ["Ga", 0.6667, 0.1667, 0.4347], ["Ga", 0.8333, 0.5, 0.4347], ["Ga", 0.0, 0.8333, 0.4347], ["Ga", 1.0, 0.3333, 0.4347], ["N", 0.0, 0.5, 0.4209], ["N", 0.1667, 0.8333, 0.4209], ["N", 0.0, 0.0, 0.4209], ["N", 0.1667, 0.3333, 0.4209], ["N", 0.3333, 0.6667, 0.4209], ["N", 0.3333, 0.1667, 0.4209], ["N", 0.5, 0.5, 0.4209], ["N", 0.6667, 0.8333, 0.4209], ["N", 0.5, 0.0, 0.4209], ["N", 0.6667, 0.3333, 0.4209], ["N", 0.8333, 0.6667, 0.4209], ["N", 0.8333, 0.1667, 0.4209], ["Ga", 0.0, 0.5, 0.379], ["Ga", 0.1667, 0.8333, 0.379], ["Ga", 0.0, 0.0, 0.379], ["Ga", 0.1667, 0.3333, 0.379], ["Ga", 0.3333, 0.6667, 0.379], ["Ga", 0.3333, 0.1667, 0.379], ["Ga", 0.5, 0.5, 0.379], ["Ga", 0.6667, 0.8333, 0.379], ["Ga", 0.5, 0.0, 0.379], ["Ga", 0.6667, 0.3333, 0.379], ["Ga", 0.8333, 0.6667, 0.379], ["Ga", 0.8333, 0.1667, 0.379], ["N", 0.1667, 0.6667, 0.3652], ["N", 0.3333, 1.0, 0.3652], ["N", 0.1667, 0.1667, 0.3652], ["N", 0.3333, 0.5, 0.3652], ["N", 0.5, 0.8333, 0.3652], ["N", 0.5, 0.3333, 0.3652], ["N", 0.6667, 0.6667, 0.3652], ["N", 0.8333, 1.0, 0.3652], ["N", 0.6667, 0.1667, 0.3652], ["N", 0.8333, 0.5, 0.3652], ["N", 0.0, 0.8333, 0.3652], ["N", 1.0, 0.3333, 0.3652], ["H", 0.3333, 1.0, 0.3434], ["H", 0.1667, 0.1667, 0.3434], ["H", 0.3333, 0.5, 0.3434], ["H", 0.5, 0.8333, 0.3434], ["H", 0.6667, 0.6667, 0.3434], ["H", 0.6667, 0.1667, 0.3434], ["H", 0.8333, 0.5, 0.3434], ["H", 0.0, 0.8333, 0.3434], ["H", 1.0, 0.3333, 0.3434], ["Ga", 0.0032, 0.5025, 1.0], ["Ga", 0.1579, 0.8353, 0.0041], ["Ga", 0.9976, 0.9973, 0.9979], ["Ga", 0.1698, 0.3384, 0.9985], ["Ga", 0.3368, 0.6785, 0.9986], ["Ga", 0.3375, 0.1672, 0.9981], ["Ga", 0.4958, 0.5033, 0.9978], ["Ga", 0.6667, 0.833, 0.0026], ["Ga", 0.5136, 0.0072, 0.0027], ["Ga", 0.6687, 0.3343, 0.0002], ["Ga", 0.833, 0.6642, 0.9986], ["Ga", 0.8355, 0.1694, 0.0011], ["N", 0.166, 0.6695, 0.0139], ["N", 0.3377, 0.0017, 0.0138], ["N", 0.1671, 0.1657, 0.011], ["N", 0.333, 0.5075, 0.0133], ["N", 0.5034, 0.8361, 0.0155], ["N", 0.5008, 0.3373, 0.0122], ["N", 0.6661, 0.6632, 0.0125], ["N", 0.8362, 0.0021, 0.0144], ["N", 0.6748, 0.1753, 0.0157], ["N", 0.8356, 0.502, 0.0139], ["N", 0.9879, 0.8318, 0.0151], ["N", 0.0035, 0.3361, 0.0131], ["Ga", 0.167, 0.6663, 0.0557], ["Ga", 0.3346, 0.0012, 0.0557], ["Ga", 0.1666, 0.1662, 0.0543], ["Ga", 0.3336, 0.5014, 0.0549], ["Ga", 0.4998, 0.833, 0.0565], ["Ga", 0.5002, 0.3342, 0.0547], ["Ga", 0.6667, 0.6652, 0.0551], ["Ga", 0.8344, 0.0004, 0.0558], ["Ga", 0.6682, 0.1683, 0.0566], ["Ga", 0.8339, 0.5006, 0.0555], ["Ga", 0.9969, 0.833, 0.0563], ["Ga", 0.0009, 0.3339, 0.0553], ["N", 0.0, 0.5, 0.0694], ["N", 0.1667, 0.8333, 0.0694], ["N", 0.0, 0.0, 0.0694], ["N", 0.1667, 0.3333, 0.0694], ["N", 0.3333, 0.6667, 0.0694], ["N", 0.3333, 0.1667, 0.0694], ["N", 0.5, 0.5, 0.0694], ["N", 0.6667, 0.8333, 0.0694], ["N", 0.5, 0.0, 0.0694], ["N", 0.6667, 0.3333, 0.0694], ["N", 0.8333, 0.6667, 0.0694], ["N", 0.8333, 0.1667, 0.0694], ["Ga", 0.0, 0.5, 0.1114], ["Ga", 0.1667, 0.8333, 0.1114], ["Ga", 0.0, 0.0, 0.1114], ["Ga", 0.1667, 0.3333, 0.1114], ["Ga", 0.3333, 0.6667, 0.1114], ["Ga", 0.3333, 0.1667, 0.1114], ["Ga", 0.5, 0.5, 0.1114], ["Ga", 0.6667, 0.8333, 0.1114], ["Ga", 0.5, 0.0, 0.1114], ["Ga", 0.6667, 0.3333, 0.1114], ["Ga", 0.8333, 0.6667, 0.1114], ["Ga", 0.8333, 0.1667, 0.1114], ["N", 0.1667, 0.6667, 0.1251], ["N", 0.3333, 1.0, 0.1251], ["N", 0.1667, 0.1667, 0.1251], ["N", 0.3333, 0.5, 0.1251], ["N", 0.5, 0.8333, 0.1251], ["N", 0.5, 0.3333, 0.1251], ["N", 0.6667, 0.6667, 0.1251], ["N", 0.8333, 1.0, 0.1251], ["N", 0.6667, 0.1667, 0.1251], ["N", 0.8333, 0.5, 0.1251], ["N", 0.0, 0.8333, 0.1251], ["N", 1.0, 0.3333, 0.1251], ["Ga", 0.1667, 0.6667, 0.1671], ["Ga", 0.3333, 1.0, 0.1671], ["Ga", 0.1667, 0.1667, 0.1671], ["Ga", 0.3333, 0.5, 0.1671], ["Ga", 0.5, 0.8333, 0.1671], ["Ga", 0.5, 0.3333, 0.1671], ["Ga", 0.6667, 0.6667, 0.1671], ["Ga", 0.8333, 1.0, 0.1671], ["Ga", 0.6667, 0.1667, 0.1671], ["Ga", 0.8333, 0.5, 0.1671], ["Ga", 0.0, 0.8333, 0.1671], ["Ga", 1.0, 0.3333, 0.1671], ["N", 0.0, 0.5, 0.1808], ["N", 0.1667, 0.8333, 0.1808], ["N", 0.0, 0.0, 0.1808], ["N", 0.1667, 0.3333, 0.1808], ["N", 0.3333, 0.6667, 0.1808], ["N", 0.3333, 0.1667, 0.1808], ["N", 0.5, 0.5, 0.1808], ["N", 0.6667, 0.8333, 0.1808], ["N", 0.5, 0.0, 0.1808], ["N", 0.6667, 0.3333, 0.1808], ["N", 0.8333, 0.6667, 0.1808], ["N", 0.8333, 0.1667, 0.1808], ["Ga", 0.0, 0.5, 0.2228], ["Ga", 0.1667, 0.8333, 0.2228], ["Ga", 0.0, 0.0, 0.2228], ["Ga", 0.1667, 0.3333, 0.2228], ["Ga", 0.3333, 0.6667, 0.2228], ["Ga", 0.3333, 0.1667, 0.2228], ["Ga", 0.5, 0.5, 0.2228], ["Ga", 0.6667, 0.8333, 0.2228], ["Ga", 0.5, 0.0, 0.2228], ["Ga", 0.6667, 0.3333, 0.2228], ["Ga", 0.8333, 0.6667, 0.2228], ["Ga", 0.8333, 0.1667, 0.2228], ["N", 0.1667, 0.6667, 0.2365], ["N", 0.3333, 1.0, 0.2365], ["N", 0.1667, 0.1667, 0.2365], ["N", 0.3333, 0.5, 0.2365], ["N", 0.5, 0.8333, 0.2365], ["N", 0.5, 0.3333, 0.2365], ["N", 0.6667, 0.6667, 0.2365], ["N", 0.8333, 1.0, 0.2365], ["N", 0.6667, 0.1667, 0.2365], ["N", 0.8333, 0.5, 0.2365], ["N", 0.0, 0.8333, 0.2365], ["N", 1.0, 0.3333, 0.2365], ["H", 0.3333, 1.0, 0.2584], ["H", 0.1667, 0.1667, 0.2584], ["H", 0.3333, 0.5, 0.2584], ["H", 0.5, 0.8333, 0.2584], ["H", 0.6667, 0.6667, 0.2584], ["H", 0.6667, 0.1667, 0.2584], ["H", 0.8333, 0.5, 0.2584], ["H", 0.0, 0.8333, 0.2584], ["H", 1.0, 0.3333, 0.2584], ["O", 0.3096, 0.6469, 0.6424], ["Sm", 0.486, 0.7356, 0.6748], ["O", 0.545, 0.04, 0.9645], ["O", 0.2474, 0.0383, 0.9139], ["O", 0.7099, 0.0472, 0.7447], ["O", 0.7403, 0.9858, 0.9184], ["O", 0.7323, 0.9096, 0.7916], ["O", 0.5147, 0.4963, 0.6386], ["O", 0.1997, 0.8823, 0.6942], ["O", 0.495, 0.0388, 0.644], ["O", 0.1369, 0.6391, 0.868], ["O", 0.4658, 0.948, 0.9124], ["O", 0.9829, 0.5927, 0.8208], ["Si", 0.3266, 0.4361, 0.9399], ["O", 0.2573, 0.0166, 0.852], ["Sm", 0.023, 0.849, 0.9293], ["O", 0.0859, 0.4313, 0.6867], ["O", 0.7975, 0.6371, 0.6396], ["Si", 0.3339, 0.8405, 0.7994], ["O", 0.05, 0.4936, 0.639], ["O", 0.3202, 0.5532, 0.9199], ["Sm", 0.5057, 0.7712, 0.9268], ["O", 0.7641, 0.181, 0.8173], ["O", 0.9412, 0.8545, 0.884], ["Sm", 0.8979, 0.9864, 0.7063], ["Sm", 0.4731, 0.4478, 0.7784], ["Si", 0.1883, 0.4883, 0.6578], ["O", 0.8273, 0.8174, 0.8355], ["O", 0.1144, 0.0697, 0.6789], ["O", 0.8469, 0.6387, 0.9572], ["O", 0.873, 0.3578, 0.757], ["Si", 0.0784, 0.3101, 0.8579], ["Si", 0.5708, 0.8012, 0.8606], ["O", 0.662, 0.9273, 0.6965], ["Si", 0.6432, 0.0447, 0.7133], ["O", 0.1341, 0.8821, 0.9679], ["O", 0.5214, 0.2415, 0.8426], ["Sm", 0.2829, 0.8385, 0.7306], ["O", 0.9126, 0.628, 0.7553], ["Si", 0.0965, 0.9115, 0.6748], ["O", 0.1617, 0.7643, 0.9168], ["Sm", 0.587, 0.8067, 0.7521], ["O", 0.5959, 0.4368, 0.7444], ["Si", 0.1101, 0.583, 0.8354], ["O", 0.3401, 0.1373, 0.8006], ["O", 0.7823, 0.8203, 0.7358], ["Sm", 0.0633, 0.0329, 0.8499], ["Si", 0.7946, 0.742, 0.8689], ["O", 0.3733, 0.1658, 0.9593], ["Sm", 0.2538, 0.5059, 0.7254], ["O", 0.7385, 0.2105, 0.8755], ["Sm", 0.1045, 0.5348, 0.9136], ["O", 0.6516, 0.7746, 0.6398], ["O", 0.9908, 0.5054, 0.9597], ["Sm", 0.2979, 0.8632, 0.8797], ["O", 0.063, 0.3585, 0.889], ["O", 0.8446, 0.4744, 0.7106], ["O", 0.6755, 0.8471, 0.9631], ["O", 0.2507, 0.6957, 0.8167], ["Si", 0.6573, 0.6319, 0.6505], ["O", 0.3532, 0.743, 0.9617], ["O", 0.1851, 0.2536, 0.852], ["O", 0.1894, 0.3543, 0.6406], ["Sm", 0.92, 0.7095, 0.7972], ["Si", 0.3683, 0.1947, 0.9248], ["O", 0.4945, 0.0335, 0.7212], ["Si", 0.2003, 0.0151, 0.7849], ["O", 0.6657, 0.9636, 0.8533], ["O", 0.7557, 0.585, 0.8655], ["O", 0.8521, 0.1811, 0.6424], ["O", 0.6885, 0.6475, 0.7944], ["O", 0.9463, 0.9787, 0.9567], ["Si", 0.6976, 0.7801, 0.8117], ["O", 0.0902, 0.4256, 0.8336], ["O", 0.3303, 0.5092, 0.6808], ["Sm", 0.6187, 0.2804, 0.7238], ["O", 0.8469, 0.4638, 0.9138], ["Si", 0.8065, 0.9919, 0.9494], ["O", 0.3734, 0.191, 0.6384], ["O", 0.6308, 0.635, 0.6846], ["O", 0.6617, 0.3126, 0.6409], ["O", 0.2383, 0.3105, 0.7738], ["Sm", 0.3064, 0.2905, 0.6736], ["Si", 0.5087, 0.1884, 0.6532], ["Sm", 0.7765, 0.6417, 0.7182], ["O", 0.1973, 0.0669, 0.7525], ["O", 0.335, 0.3196, 0.9196], ["Si", 0.3938, 0.1021, 0.8312], ["O", 0.4714, 0.5196, 0.9589], ["Si", 0.9423, 0.5079, 0.7407], ["O", 0.7102, 0.35, 0.961], ["Sm", 0.8537, 0.1659, 0.7777], ["O", 0.4418, 0.5851, 0.755], ["O", 0.3935, 0.7367, 0.7157], ["Sm", 0.8727, 0.3498, 0.6676], ["Sm", 0.3313, 0.9275, 0.9487], ["O", 0.2548, 0.2934, 0.7192], ["O", 0.1128, 0.8855, 0.6404], ["O", 0.9303, 0.1532, 0.8516], ["Sm", 0.6707, 0.3663, 0.8761], ["O", 0.5529, 0.7201, 0.83], ["O", 0.4939, 0.2432, 0.6849], ["Sm", 0.6656, 0.1455, 0.9267], ["O", 0.0045, 0.1398, 0.7439], ["O", 0.4293, 0.7576, 0.8769], ["Si", 0.1727, 0.2044, 0.7474], ["O", 0.5209, 0.2383, 0.9104], ["O", 0.6608, 0.7526, 0.8815], ["Si", 0.8424, 0.4908, 0.9478], ["O", 0.9374, 0.8201, 0.6894], ["O", 0.8319, 0.142, 0.9617], ["O", 0.1122, 0.5904, 0.7375], ["O", 0.1869, 0.3606, 0.9596], ["O", 0.0583, 0.9575, 0.8032], ["O", 0.418, 0.9681, 0.8225], ["Si", 0.7683, 0.1315, 0.8493], ["O", 0.2153, 0.8726, 0.7817], ["O", 0.7348, 0.1958, 0.699], ["O", 0.4207, 0.8402, 0.7726]]}, "structure_after_r2scan": {"lattice_angstrom": [[9.567, 5.524, 0.0], [-9.567, 5.524, 0.0], [0.0, 0.0, 46.625]], "sites_fractional": [["Ga", 0.0065, 0.5001, 0.5999], ["Ga", 0.1567, 0.8398, 0.602], ["Ga", 0.0062, 0.9891, 0.6026], ["Ga", 0.1632, 0.3327, 0.601], ["Ga", 0.3275, 0.666, 0.6011], ["Ga", 0.3355, 0.1675, 0.6001], ["Ga", 0.4954, 0.4957, 0.5986], ["Ga", 0.6671, 0.829, 0.6007], ["Ga", 0.5005, 0.005, 0.6044], ["Ga", 0.6668, 0.3299, 0.5997], ["Ga", 0.8261, 0.6584, 0.6008], ["Ga", 0.8367, 0.1657, 0.6059], ["N", 0.1662, 0.6758, 0.5879], ["N", 0.3307, 0.9972, 0.5886], ["N", 0.1653, 0.1637, 0.5891], ["N", 0.3301, 0.5006, 0.5869], ["N", 0.4996, 0.836, 0.5902], ["N", 0.501, 0.3321, 0.5861], ["N", 0.6634, 0.6628, 0.586], ["N", 0.839, 0.9974, 0.5906], ["N", 0.6681, 0.1617, 0.5882], ["N", 0.8353, 0.4965, 0.5881], ["N", 0.9894, 0.8225, 0.5858], ["N", 0.998, 0.3291, 0.587], ["Ga", 0.1665, 0.6686, 0.5461], ["Ga", 0.3334, 0.9989, 0.5464], ["Ga", 0.1661, 0.1664, 0.5464], ["Ga", 0.3327, 0.5001, 0.5456], ["Ga", 0.4999, 0.8345, 0.547], ["Ga", 0.5006, 0.3334, 0.5451], ["Ga", 0.6668, 0.6665, 0.5452], ["Ga", 0.835, 0.0009, 0.5474], ["Ga", 0.6673, 0.1652, 0.5467], ["Ga", 0.8338, 0.4998, 0.546], ["Ga", 0.9986, 0.8319, 0.545], ["Ga", 0.999, 0.3318, 0.546], ["N", 0.0, 0.5, 0.5323], ["N", 0.1667, 0.8333, 0.5323], ["N", 0.0, 0.0, 0.5323], ["N", 0.1667, 0.3333, 0.5323], ["N", 0.3333, 0.6667, 0.5323], ["N", 0.3333, 0.1667, 0.5323], ["N", 0.5, 0.5, 0.5323], ["N", 0.6667, 0.8333, 0.5323], ["N", 0.5, 0.0, 0.5323], ["N", 0.6667, 0.3333, 0.5323], ["N", 0.8333, 0.6667, 0.5323], ["N", 0.8333, 0.1667, 0.5323], ["Ga", 0.0, 0.5, 0.4904], ["Ga", 0.1667, 0.8333, 0.4904], ["Ga", 0.0, 0.0, 0.4904], ["Ga", 0.1667, 0.3333, 0.4904], ["Ga", 0.3333, 0.6667, 0.4904], ["Ga", 0.3333, 0.1667, 0.4904], ["Ga", 0.5, 0.5, 0.4904], ["Ga", 0.6667, 0.8333, 0.4904], ["Ga", 0.5, 0.0, 0.4904], ["Ga", 0.6667, 0.3333, 0.4904], ["Ga", 0.8333, 0.6667, 0.4904], ["Ga", 0.8333, 0.1667, 0.4904], ["N", 0.1667, 0.6667, 0.4766], ["N", 0.3333, 1.0, 0.4766], ["N", 0.1667, 0.1667, 0.4766], ["N", 0.3333, 0.5, 0.4766], ["N", 0.5, 0.8333, 0.4766], ["N", 0.5, 0.3333, 0.4766], ["N", 0.6667, 0.6667, 0.4766], ["N", 0.8333, 1.0, 0.4766], ["N", 0.6667, 0.1667, 0.4766], ["N", 0.8333, 0.5, 0.4766], ["N", 0.0, 0.8333, 0.4766], ["N", 1.0, 0.3333, 0.4766], ["Ga", 0.1667, 0.6667, 0.4347], ["Ga", 0.3333, 1.0, 0.4347], ["Ga", 0.1667, 0.1667, 0.4347], ["Ga", 0.3333, 0.5, 0.4347], ["Ga", 0.5, 0.8333, 0.4347], ["Ga", 0.5, 0.3333, 0.4347], ["Ga", 0.6667, 0.6667, 0.4347], ["Ga", 0.8333, 1.0, 0.4347], ["Ga", 0.6667, 0.1667, 0.4347], ["Ga", 0.8333, 0.5, 0.4347], ["Ga", 0.0, 0.8333, 0.4347], ["Ga", 1.0, 0.3333, 0.4347], ["N", 0.0, 0.5, 0.4209], ["N", 0.1667, 0.8333, 0.4209], ["N", 0.0, 0.0, 0.4209], ["N", 0.1667, 0.3333, 0.4209], ["N", 0.3333, 0.6667, 0.4209], ["N", 0.3333, 0.1667, 0.4209], ["N", 0.5, 0.5, 0.4209], ["N", 0.6667, 0.8333, 0.4209], ["N", 0.5, 0.0, 0.4209], ["N", 0.6667, 0.3333, 0.4209], ["N", 0.8333, 0.6667, 0.4209], ["N", 0.8333, 0.1667, 0.4209], ["Ga", 0.0, 0.5, 0.379], ["Ga", 0.1667, 0.8333, 0.379], ["Ga", 0.0, 0.0, 0.379], ["Ga", 0.1667, 0.3333, 0.379], ["Ga", 0.3333, 0.6667, 0.379], ["Ga", 0.3333, 0.1667, 0.379], ["Ga", 0.5, 0.5, 0.379], ["Ga", 0.6667, 0.8333, 0.379], ["Ga", 0.5, 0.0, 0.379], ["Ga", 0.6667, 0.3333, 0.379], ["Ga", 0.8333, 0.6667, 0.379], ["Ga", 0.8333, 0.1667, 0.379], ["N", 0.1667, 0.6667, 0.3652], ["N", 0.3333, 1.0, 0.3652], ["N", 0.1667, 0.1667, 0.3652], ["N", 0.3333, 0.5, 0.3652], ["N", 0.5, 0.8333, 0.3652], ["N", 0.5, 0.3333, 0.3652], ["N", 0.6667, 0.6667, 0.3652], ["N", 0.8333, 1.0, 0.3652], ["N", 0.6667, 0.1667, 0.3652], ["N", 0.8333, 0.5, 0.3652], ["N", 0.0, 0.8333, 0.3652], ["N", 1.0, 0.3333, 0.3652], ["H", 0.3333, 1.0, 0.3434], ["H", 0.1667, 0.1667, 0.3434], ["H", 0.3333, 0.5, 0.3434], ["H", 0.5, 0.8333, 0.3434], ["H", 0.6667, 0.6667, 0.3434], ["H", 0.6667, 0.1667, 0.3434], ["H", 0.8333, 0.5, 0.3434], ["H", 0.0, 0.8333, 0.3434], ["H", 1.0, 0.3333, 0.3434], ["Ga", 0.0018, 0.5039, 0.0006], ["Ga", 0.1554, 0.8365, 0.0045], ["Ga", 0.9991, 0.9992, 0.9982], ["Ga", 0.1696, 0.3415, 0.9982], ["Ga", 0.3353, 0.6776, 0.9986], ["Ga", 0.3372, 0.1685, 0.9982], ["Ga", 0.4952, 0.5033, 0.9981], ["Ga", 0.6677, 0.8353, 0.0025], ["Ga", 0.515, 0.008, 0.0028], ["Ga", 0.6678, 0.3351, 0.0011], ["Ga", 0.8312, 0.6651, 0.9999], ["Ga", 0.8362, 0.1713, 0.0018], ["N", 0.1656, 0.6713, 0.0139], ["N", 0.3377, 0.0025, 0.0136], ["N", 0.168, 0.169, 0.0109], ["N", 0.3332, 0.508, 0.0134], ["N", 0.5029, 0.8358, 0.0153], ["N", 0.5003, 0.3377, 0.0126], ["N", 0.6646, 0.6644, 0.0128], ["N", 0.8368, 0.0038, 0.0146], ["N", 0.6749, 0.1764, 0.016], ["N", 0.8348, 0.5029, 0.0145], ["N", 0.9863, 0.8328, 0.0159], ["N", 0.004, 0.3385, 0.0134], ["Ga", 0.1671, 0.6665, 0.0557], ["Ga", 0.3348, 0.0014, 0.0556], ["Ga", 0.1666, 0.1669, 0.0543], ["Ga", 0.3335, 0.5014, 0.055], ["Ga", 0.4997, 0.8328, 0.0563], ["Ga", 0.4999, 0.3343, 0.0549], ["Ga", 0.6662, 0.6655, 0.0552], ["Ga", 0.8344, 0.0005, 0.0559], ["Ga", 0.6681, 0.1683, 0.0568], ["Ga", 0.8338, 0.5006, 0.0559], ["Ga", 0.9967, 0.8332, 0.0567], ["Ga", 0.0011, 0.3342, 0.0554], ["N", 0.0, 0.5, 0.0694], ["N", 0.1667, 0.8333, 0.0694], ["N", 0.0, 0.0, 0.0694], ["N", 0.1667, 0.3333, 0.0694], ["N", 0.3333, 0.6667, 0.0694], ["N", 0.3333, 0.1667, 0.0694], ["N", 0.5, 0.5, 0.0694], ["N", 0.6667, 0.8333, 0.0694], ["N", 0.5, 0.0, 0.0694], ["N", 0.6667, 0.3333, 0.0694], ["N", 0.8333, 0.6667, 0.0694], ["N", 0.8333, 0.1667, 0.0694], ["Ga", 0.0, 0.5, 0.1114], ["Ga", 0.1667, 0.8333, 0.1114], ["Ga", 0.0, 0.0, 0.1114], ["Ga", 0.1667, 0.3333, 0.1114], ["Ga", 0.3333, 0.6667, 0.1114], ["Ga", 0.3333, 0.1667, 0.1114], ["Ga", 0.5, 0.5, 0.1114], ["Ga", 0.6667, 0.8333, 0.1114], ["Ga", 0.5, 0.0, 0.1114], ["Ga", 0.6667, 0.3333, 0.1114], ["Ga", 0.8333, 0.6667, 0.1114], ["Ga", 0.8333, 0.1667, 0.1114], ["N", 0.1667, 0.6667, 0.1251], ["N", 0.3333, 1.0, 0.1251], ["N", 0.1667, 0.1667, 0.1251], ["N", 0.3333, 0.5, 0.1251], ["N", 0.5, 0.8333, 0.1251], ["N", 0.5, 0.3333, 0.1251], ["N", 0.6667, 0.6667, 0.1251], ["N", 0.8333, 1.0, 0.1251], ["N", 0.6667, 0.1667, 0.1251], ["N", 0.8333, 0.5, 0.1251], ["N", 0.0, 0.8333, 0.1251], ["N", 1.0, 0.3333, 0.1251], ["Ga", 0.1667, 0.6667, 0.1671], ["Ga", 0.3333, 1.0, 0.1671], ["Ga", 0.1667, 0.1667, 0.1671], ["Ga", 0.3333, 0.5, 0.1671], ["Ga", 0.5, 0.8333, 0.1671], ["Ga", 0.5, 0.3333, 0.1671], ["Ga", 0.6667, 0.6667, 0.1671], ["Ga", 0.8333, 1.0, 0.1671], ["Ga", 0.6667, 0.1667, 0.1671], ["Ga", 0.8333, 0.5, 0.1671], ["Ga", 0.0, 0.8333, 0.1671], ["Ga", 1.0, 0.3333, 0.1671], ["N", 0.0, 0.5, 0.1808], ["N", 0.1667, 0.8333, 0.1808], ["N", 0.0, 0.0, 0.1808], ["N", 0.1667, 0.3333, 0.1808], ["N", 0.3333, 0.6667, 0.1808], ["N", 0.3333, 0.1667, 0.1808], ["N", 0.5, 0.5, 0.1808], ["N", 0.6667, 0.8333, 0.1808], ["N", 0.5, 0.0, 0.1808], ["N", 0.6667, 0.3333, 0.1808], ["N", 0.8333, 0.6667, 0.1808], ["N", 0.8333, 0.1667, 0.1808], ["Ga", 0.0, 0.5, 0.2228], ["Ga", 0.1667, 0.8333, 0.2228], ["Ga", 0.0, 0.0, 0.2228], ["Ga", 0.1667, 0.3333, 0.2228], ["Ga", 0.3333, 0.6667, 0.2228], ["Ga", 0.3333, 0.1667, 0.2228], ["Ga", 0.5, 0.5, 0.2228], ["Ga", 0.6667, 0.8333, 0.2228], ["Ga", 0.5, 0.0, 0.2228], ["Ga", 0.6667, 0.3333, 0.2228], ["Ga", 0.8333, 0.6667, 0.2228], ["Ga", 0.8333, 0.1667, 0.2228], ["N", 0.1667, 0.6667, 0.2365], ["N", 0.3333, 1.0, 0.2365], ["N", 0.1667, 0.1667, 0.2365], ["N", 0.3333, 0.5, 0.2365], ["N", 0.5, 0.8333, 0.2365], ["N", 0.5, 0.3333, 0.2365], ["N", 0.6667, 0.6667, 0.2365], ["N", 0.8333, 1.0, 0.2365], ["N", 0.6667, 0.1667, 0.2365], ["N", 0.8333, 0.5, 0.2365], ["N", 0.0, 0.8333, 0.2365], ["N", 1.0, 0.3333, 0.2365], ["H", 0.3333, 1.0, 0.2584], ["H", 0.1667, 0.1667, 0.2584], ["H", 0.3333, 0.5, 0.2584], ["H", 0.5, 0.8333, 0.2584], ["H", 0.6667, 0.6667, 0.2584], ["H", 0.6667, 0.1667, 0.2584], ["H", 0.8333, 0.5, 0.2584], ["H", 0.0, 0.8333, 0.2584], ["H", 1.0, 0.3333, 0.2584], ["O", 0.2978, 0.651, 0.6404], ["Sm", 0.4746, 0.7523, 0.6729], ["O", 0.5495, 0.0346, 0.9647], ["O", 0.2439, 0.0399, 0.913], ["O", 0.6805, 0.0737, 0.7472], ["O", 0.7535, 0.9974, 0.9182], ["O", 0.7278, 0.9331, 0.7913], ["O", 0.5078, 0.5006, 0.638], ["O", 0.1795, 0.8862, 0.687], ["O", 0.4951, 0.0373, 0.6446], ["O", 0.1231, 0.6503, 0.8686], ["O", 0.469, 0.9574, 0.9116], ["O", 0.9682, 0.6046, 0.8214], ["Si", 0.3274, 0.4396, 0.9398], ["O", 0.2569, 0.0426, 0.8499], ["Sm", 0.0069, 0.8402, 0.9293], ["O", 0.0774, 0.4374, 0.6858], ["O", 0.7886, 0.6348, 0.6398], ["Si", 0.3193, 0.8577, 0.7987], ["O", 0.0432, 0.4982, 0.6379], ["O", 0.3309, 0.5552, 0.918], ["Sm", 0.5128, 0.7798, 0.9254], ["O", 0.7429, 0.1978, 0.8169], ["O", 0.9289, 0.871, 0.8843], ["Sm", 0.8897, 0.0229, 0.7003], ["Sm", 0.4595, 0.4559, 0.7811], ["Si", 0.1798, 0.4927, 0.6569], ["O", 0.8164, 0.8385, 0.8354], ["O", 0.1135, 0.094, 0.6773], ["O", 0.8381, 0.6384, 0.9588], ["O", 0.8497, 0.3758, 0.7574], ["Si", 0.0678, 0.3287, 0.856], ["Si", 0.5568, 0.8148, 0.859], ["O", 0.6416, 0.9323, 0.7], ["Si", 0.6251, 0.056, 0.714], ["O", 0.1269, 0.8864, 0.9689], ["O", 0.5164, 0.267, 0.839], ["Sm", 0.2587, 0.8492, 0.728], ["O", 0.9125, 0.6522, 0.754], ["Si", 0.0822, 0.9343, 0.671], ["O", 0.1582, 0.7696, 0.9174], ["Sm", 0.5757, 0.8213, 0.751], ["O", 0.5915, 0.458, 0.746], ["Si", 0.0984, 0.6005, 0.8357], ["O", 0.3346, 0.1574, 0.7976], ["O", 0.7878, 0.8557, 0.7341], ["Sm", 0.0573, 0.054, 0.8506], ["Si", 0.7851, 0.7625, 0.8682], ["O", 0.3705, 0.1674, 0.9593], ["Sm", 0.2411, 0.5122, 0.7259], ["O", 0.7326, 0.2237, 0.875], ["Sm", 0.113, 0.5426, 0.9158], ["O", 0.6528, 0.7822, 0.6393], ["O", 0.9845, 0.5085, 0.9606], ["Sm", 0.2921, 0.8811, 0.8785], ["O", 0.0465, 0.3646, 0.8877], ["O", 0.8384, 0.4897, 0.7102], ["O", 0.6826, 0.8547, 0.9631], ["O", 0.2397, 0.719, 0.818], ["Si", 0.6502, 0.6367, 0.6502], ["O", 0.344, 0.7314, 0.961], ["O", 0.1803, 0.28, 0.8505], ["O", 0.185, 0.3607, 0.6399], ["Sm", 0.9176, 0.734, 0.7968], ["Si", 0.3614, 0.195, 0.9248], ["O", 0.4735, 0.0411, 0.7182], ["Si", 0.1879, 0.0346, 0.7841], ["O", 0.6534, 0.9791, 0.8528], ["O", 0.7503, 0.6072, 0.8649], ["O", 0.8483, 0.1784, 0.6442], ["O", 0.6821, 0.6712, 0.7931], ["O", 0.952, 0.9897, 0.9576], ["Si", 0.6903, 0.8015, 0.8109], ["O", 0.0809, 0.4452, 0.8323], ["O", 0.3218, 0.522, 0.6799], ["Sm", 0.6219, 0.2945, 0.7291], ["O", 0.838, 0.4711, 0.9148], ["Si", 0.8129, 0.0021, 0.9498], ["O", 0.3718, 0.1874, 0.6387], ["O", 0.6138, 0.6376, 0.6838], ["O", 0.6553, 0.3113, 0.6391], ["O", 0.215, 0.3142, 0.7736], ["Sm", 0.3213, 0.3119, 0.6732], ["Si", 0.5078, 0.1884, 0.6536], ["Sm", 0.7723, 0.6667, 0.7173], ["O", 0.1778, 0.0729, 0.751], ["O", 0.3194, 0.3136, 0.9202], ["Si", 0.3902, 0.1243, 0.8284], ["O", 0.4711, 0.514, 0.9591], ["Si", 0.9313, 0.524, 0.7405], ["O", 0.7058, 0.3506, 0.962], ["Sm", 0.8493, 0.1834, 0.7785], ["O", 0.4278, 0.5966, 0.7567], ["O", 0.3745, 0.7449, 0.715], ["Sm", 0.8603, 0.3646, 0.6673], ["Sm", 0.3282, 0.9276, 0.9494], ["O", 0.2649, 0.3069, 0.7199], ["O", 0.0894, 0.9231, 0.6347], ["O", 0.9204, 0.1727, 0.848], ["Sm", 0.6638, 0.3836, 0.8753], ["O", 0.543, 0.7382, 0.8282], ["O", 0.506, 0.2549, 0.6847], ["Sm", 0.672, 0.1595, 0.926], ["O", 0.0002, 0.1674, 0.7391], ["O", 0.4152, 0.7645, 0.8751], ["Si", 0.1626, 0.2159, 0.7457], ["O", 0.5136, 0.2449, 0.9101], ["O", 0.6478, 0.7678, 0.8803], ["Si", 0.8358, 0.4928, 0.9488], ["O", 0.922, 0.8445, 0.6841], ["O", 0.8367, 0.1507, 0.9624], ["O", 0.0987, 0.5979, 0.7376], ["O", 0.187, 0.379, 0.9595], ["O", 0.0498, 0.9879, 0.8029], ["O", 0.4133, 0.99, 0.8203], ["Si", 0.7564, 0.1463, 0.848], ["O", 0.1953, 0.8874, 0.7832], ["O", 0.7327, 0.2007, 0.6992], ["O", 0.3984, 0.8509, 0.7713]]}, "definitions": "The barrier for holes is the channel's valence edge less the insulator's, and that for electrons is the insulator's conduction edge less the channel's. By our own rule, the glass's valence edge passes over one filled level for every 20 anions, which in oxides usually puts it 0.2 to 0.7 eV under the highest, and with nitrogen can put it further. Its conduction edge passes over up to as many empty levels that are spread over fewer than ten atoms.", "run_times": ["r²SCAN and HSE06 on the channel's crystal in our DFT code (4 atoms): 11 s on 16 vCPUs (Intel Xeon).", "melt, quench and vibrations of the glass with PET-MAD, 6 runs (110 atoms): 1,749 to 2,078 s each on 4 vCPUs (AMD EPYC).", "r²SCAN relaxation of the glass in our DFT code, 6 runs (110 atoms): 252 to 716 s each on 16 vCPUs (Intel Xeon).", "levels of the glass in our DFT code, once with HSE06 and twice with dielectric-dependent PBE0, 6 runs (110 atoms): 326 to 575 s each on 16 vCPUs (Intel Xeon).", "melt and quench of the insulator on the channel with PET-MAD, 10 runs (287 atoms): 1,503 to 2,145 s each on 16 vCPUs (AMD EPYC).", "r²SCAN relaxation of the stack in our DFT code, 10 runs (377 atoms): 416 to 1,631 s each on 16 vCPUs (Intel Xeon)."]}